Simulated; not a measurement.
{"formula": "CrN", "space_group": "Fm-3m", "property": "the optical frequencies, with the atoms that move in each", "method": {"name": "lattice dynamics at Γ, starting from the crystal as relaxed in HSE06+D3", "program": "our DFT code", "run_in": "HSE06+D3", "as_run": ["Our DFT code calculated the vibrations at Γ by perturbation theory in HSE06+D3, for the relaxed crystal, in its magnetic order and averaged over that order's domains. The force constants come from a coarser k-mesh than usual, on which soft polar vibrations come out too soft."], "in_general": "The harmonic frequencies at the zone centre of the primitive cell are calculated in the ground state's own method and magnetic order, for a metal or an insulator. They leave out the longitudinal shift, anharmonicity and the rest of the zone, so they can't show that a crystal is stable. Against 15 or more crystals' measurements, r²SCAN's and HSE06's highest frequency was typically 2 or 3% off, more if soft. Our DFT code gives the force constants, or VASP the forces on displaced atoms, from which our own scripts take them. The scripts impose the crystal's symmetry and the acoustic sum rule, and find the modes."}, "values": {"lowest_optical_vibration_at_Γ_in_cm⁻¹": 444, "highest_vibration_at_Γ_without_the_longitudinal_shift_in_cm⁻¹": 444}, "structure": {"cell": {"a": 4.107}, "sites": [["Cr", "4a", 0, 0, 0], ["N", "4b", 0.5, 0.5, 0.5]], "relaxed_in": "HSE06+D3", "starting_structure": "a measured one from the Crystallography Open Database"}, "notes_on_the_results": {"notes": ["Our DFT code calculated the vibrations at Γ by perturbation theory in HSE06+D3, for the relaxed crystal, in its magnetic order and averaged over that order's domains. The force constants come from a coarser k-mesh than usual, on which soft polar vibrations come out too soft.", "Optical vibrations at Γ in cm⁻¹: 444 (×3). Its kinetic energy is 79% N and 21% Cr. In a polar crystal these are the transverse frequencies.", "Each element's frequency in cm⁻¹, if one of its atoms moved in every primitive cell, all in step, with the other atoms held, as a root mean square over sites and directions: Cr 205 and N 394. That leaves out the forces between an atom and its own copies, the nearest 2.9 Å away, so an atom that moved alone could be far faster. The root mean square of all the frequencies at Γ, with the three acoustic ones as zero, is 314 cm⁻¹."]}, "run_times": {"this_calculation": ["Our DFT code, HSE06+D3 DFPT Γ-point phonons with their ground state (8 atoms, 64 k-points, spin-polarised): 9.8 min on 16 vCPUs (Intel Xeon)."]}}